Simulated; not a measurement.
{"formula": "SmFeO3", "space_group": "Pnma", "property": "magnetic ordering temperature, exchange couplings and magnons", "method": {"name": "r²SCAN linear response, with a classical Monte Carlo", "program": "Our DFT code and UppASD 6.0.2", "known_error": "On insulators it came within a fifth of the measured ordering temperature for 10 of 16 in our first test, but within a quarter for only 3 of 11 in a second, where it gave 0.5 to 5 times the measured one."}, "notes": ["The spins are turned slightly, with all the electrons free to relax, and the energy is mapped on E = −Σ J e·e over pairs of unit vectors, so a positive J favours parallel spins.", "The magnons are from linear spin-wave theory without anisotropy.", "The response is on a k-mesh of 90 points, with 212 empty bands and a smearing of 0.05 eV.", "The response leaves out the U with which the crystal was relaxed.", "The Curie–Weiss temperature is much rougher than an ordering temperature, and can have the wrong sign where couplings compete.", "A coupling's neighbours are the number of such pairs that an atom of its first site has, on average.", "With the same couplings, quantum spins S would have mean-field and Curie–Weiss temperatures (S + 1)/S times as large as these classical ones.", "For Cr, Mn, Fe and Ni, r²SCAN's couplings are about 1.1 to 1.7 times too strong (judging by Alaei et al., arXiv:2504.15764). Classical spins order too low, which partly hides that in the temperature.", "The remaining notes are on the crystal's structure and ground state.", "Sm is calculated as trivalent, with its 4f electrons held in the core, so their moment and levels are left out. Its PAW file is pslibrary's, regenerated with an added f projector that was set by agreement with VASP.", "Sm's empty 4f level may really lie below the conduction band, and narrow the gap.", "In our tests on oxides, the gap in r²SCAN with a U missed measured ones by 0.5 eV on average, and was about as often too wide as too narrow.", "r²SCAN+U can choose the wrong magnetic order, or give one to a crystal that really has none."], "caution": "The crystal's structure or ground state is in some doubt; see the notes after the results.", "values": {"neel_temperature_without_4f_moments_K": 626, "mean_field_temperature_without_4f_moments_K": 851, "curie_weiss_temperature_without_4f_moments_K": -790, "model_keeps_the_order": true, "magnon_bandwidth_meV": 98, "fastest_magnon_speed_km_per_s": 34, "mean_spins_with_what_they_induce_μB": {"Fe": 4.72}, "chief_couplings": [{"pair": "Fe–Fe", "distance_Å": 3.86, "neighbours": 2, "spins": "opposed", "J_meV": -34.0}, {"pair": "Fe–Fe", "distance_Å": 3.89, "neighbours": 4, "spins": "opposed", "J_meV": -35.5}, {"pair": "Fe–Fe", "distance_Å": 7.79, "neighbours": 4, "spins": "parallel", "J_meV": 1.4}]}, "structure": {"cell": {"a": 5.626, "b": 7.716, "c": 5.384}, "sites": [["Sm", "4c", 0.061, 0.25, 0.5157], ["Fe", "4a", 0, 0, 0], ["O", "4c", 0.4697, 0.25, 0.4024], ["O", "8d", 0.2012, 0.5512, 0.3]], "relaxed_in": "r²SCAN+U (U = 2.5 eV on Fe)", "starting_structure": "a measured one from the Crystallography Open Database"}, "measured": ["The measured magnetic order of its Fe atoms is antiferromagnetic, in a G-type pattern, at 300 K, by neutron diffraction, on a single crystal (Kuo et al., arXiv:1412.3029, 2014).", "The measured Néel temperature of its Fe atoms is about 675 K, from the magnetic susceptibility, on a single crystal (Kuo et al., arXiv:1412.3029, 2014).", "A real order can be non-collinear, or repeat over a longer distance than any of the few arrangements that are calculated."], "ground_state": {"method": "r²SCAN+U", "program": "our DFT code", "energy_above_hull_meV_per_atom": 0, "magnetic_order_without_4f_moments": "antiferromagnetic"}, "notes_on_the_results": {"notes": ["In this calculation it is an insulator. The 4f spins of Sm are left out, since those electrons are held in the core. So these results are for the other spins alone. In the real crystal the 4f spins couple to those, which can change the order, its temperature and its magnons, most where the other spins' own couplings are weak.", "All of one atom's couplings add up to: Fe +220 meV. In such a sum each counts as positive where it favours this order. The model fades them out between 7 and 14 Å, and each sum is of the faded ones, though the chief couplings are given whole. In the model, parallel spins lie 212 meV per spin above this order, with the structure held.", "In the model this order is stable against every small turn, so no spiral, canting or other order lies lower.", "The remaining notes are on the crystal's structure and ground state.", "Learned potentials relaxed some other structures of this formula and put them higher, and DFT didn't calculate them, so one may still be lower."]}, "run_times": {"this_property": ["Our DFT code, r²SCAN single point (20 atoms, 72 k-points, spin-polarised, light settings): 8 s on 16 vCPUs (AMD EPYC).", "Our DFT code, r²SCAN single point with exchange couplings (20 atoms, 90 k-points, spin-polarised): 5.3 min on 16 vCPUs (AMD EPYC).", "UppASD, classical Heisenberg Monte Carlo temperature scan with the model's ground state and spin waves (4 spins and 396 couplings per cell, supercells of some thousands of spins): 17 s on 16 vCPUs (Intel Xeon).", "Together these used 92 vCPU-minutes."]}}